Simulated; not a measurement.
{"formula": "Pr2O2Te", "space_group": "I4/mmm", "property": "point defect", "of": {"defect": "Mg on Pr's site"}, "method": {"name": "HSE06 supercell at one k-point, with the atoms held where r²SCAN left them after a search in PBEsol, and corrected for its size", "program": "VASP 6.6.1, with our DFT code for the band gap and the permittivities, and pydefect 0.10.1 for the correction", "known_error": "Only two deep acceptors' levels were checked, which were 0.06 and 0.13 eV deeper than measured; it binds localised holes less deeply than our study in r²SCAN, by up to 2 eV in the widest gaps."}, "notes": ["Charges from +1 to −1 were calculated, in a supercell of 60 atoms whose images lie 11.6 Å apart. There, at one mean-value k-point, away from Γ, VASP relaxed eight defect structures with PBEsol, and then, with r²SCAN, the best at each charge that the defect held. A relaxation stops, often at its first step in the second functional, once it is predicted to gain under 4 meV more in the first or 8 meV in the second, and that gain is counted. One that runs out of steps may have up to 50 meV left. The size correction (after Kumagai and Oba) uses a static permittivity of 14 to 23 by axis.", "A real Pr ion may take a hole itself, and turn tetravalent, so a state or level that has holes on other atoms may not be real.", "Only the nearest neighbours are listed, so longer bonds may be left out.", "The remaining notes are on the crystal's structure and ground state.", "Pr is calculated as trivalent, with its 4f electrons held in the core, so their moment and levels are left out. Its PAW file is pslibrary's, regenerated with an added f projector that was set by agreement with VASP.", "Pr's filled 4f level can really lie above the anions' bands, and narrow the gap greatly.", "The gap in r²SCAN is usually too narrow, unless a real 4f level lies inside it.", "With spin–orbit coupling a gap in r²SCAN is usually too narrow, so it needn't be nearer the real one than the gap without.", "The ground state's values with spin–orbit coupling are our DFT code's without it, plus the changes that VASP finds in r²SCAN, since our DFT code can't add it with our PAW files that hold 4f electrons in the core."], "caution": "The crystal's structure or ground state is in some doubt; see the notes after the results.", "structure": {"cell": {"a": 4.097, "c": 13.063}, "sites": [["Pr", "4e", 0, 0, 0.3406], ["O", "4d", 0, 0.5, 0.25], ["Te", "2a", 0, 0, 0]], "relaxed_in": "r²SCAN", "starting_structure": "a measured one from the Crystallography Open Database"}, "values": {"host_band_gap_eV": 2.36, "stable_charges": [0, -1], "further_charges_may_be_stable": true, "transition_levels": [{"charges": "0/-1", "above_valence_band_eV": 0.25, "below_conduction_band_eV": 2.12}]}, "ground_state": {"method": "r²SCAN", "program": "our DFT code", "energy_above_hull_meV_per_atom": 0, "magnetic_order_without_4f_moments": "none"}, "notes_on_the_results": {"notes": ["VASP then ran HSE06 on two of the defect's structures and on the perfect cell, with the atoms held. Those are the states that were stable in r²SCAN or might become so, and the hybrid hasn't tested any other charge. The valence-band top is the perfect cell's highest level, moved by r²SCAN's step from its k-point to the true top, and the gap of 2.4 eV is HSE06's by our DFT code. These values leave out spin–orbit coupling, which narrows the ground state's gap by 0.12 eV. The 4f electrons of Pr are held in the core, so any band edge, level or trapping that they would bring is left out.", "As the Fermi level rises through the gap, the defect's charge goes from 0 to −1. (0/−1) lies 0.25 eV above the valence-band top and 2.12 eV below the conduction-band bottom. No positive state was found to be stable in the gap (but no starting structure put a second hole into the first one's distortion).", "Counting from the valence-band top, the study from r²SCAN's energies, in the same gap, has (0/−1) at 0.19 eV. That study's energy at a charge of 0 isn't plain r²SCAN's, whose self-interaction tends to spread a carrier. The trapped hole's energy is taken from its orbital, as calculated in the same structure without that carrier.", "At a charge of −1, it has 4 O at 2.04 Å, where Pr had 4 O at 2.37 Å, and lies 0.8 Å off the site. At a charge of 0, with one unpaired electron and 74% of the atoms' spin on two Te, it has 4 O at 2.05 Å, where Pr had 4 O at 2.37 Å, and lies 0.8 Å off the site.", "The remaining notes are on the crystal's structure and ground state.", "The ground state's band edges weren't searched for again with spin–orbit coupling, so its gap with that may be too wide."]}, "run_times": {"this_property": ["Our DFT code, r²SCAN single point (5 atoms, 100 k-points): 9 s on 4 vCPUs (Intel Xeon).", "Our DFT code, HSE06 single point with band energies (5 atoms, 147 k-points, bands at 4 k-points): 44 s on 16 vCPUs (AMD EPYC).", "Our DFT code, r²SCAN single point with band energies (5 atoms, 147 k-points, bands at 4 k-points): 11 s on 4 vCPUs (Intel Xeon).", "Our DFT code, r²SCAN DFPT Γ-point phonons, permittivity and Born charges with their ground state (5 atoms, 147 k-points, 256-point k-mesh for the field's response in a reduced basis, 1,872-point k-mesh for the sum of the electric susceptibility): 3.2 min on 4 vCPUs (Intel Xeon).", "pydefect, finite-size charge corrections, 11 runs: 2 to 3 s each on 4 vCPUs (Intel Xeon), summing to 25 s.", "Its runs, timed or not, include those on the perfect crystal, and the semilocal search for the defect's structures."]}}